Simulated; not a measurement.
{"film": "Ru", "face": "Ru(10-11)", "precursor": "Ru(dmbd)(CO)3", "co_reactants": ["O2"], "abbreviations": {"dmbd": "2,3-dimethylbutadiene, C6H10"}, "about": "A calculated cycle of thermal atomic layer deposition (ALD), in growth on one face of the film itself, so it says nothing of nucleation on another material. Its values are calculated, and use a measurement only where they say so. The precursor and the process may never have been tried, and volatility wasn't calculated. * marks an adsorbed species, (g) a gas and (s) a solid. Formulas show which atoms are joined, and no multiple bonds.", "caveat": "In rev-vdW-DF2's tests of this slab with Cl, CO and an adatom, a finer k-mesh than the energies' moved an energy of adsorption by up to 0.02 eV (1.0%), a wider cell (where the site was the same) by 0.008 eV (0.4%), and more held layers by 0.09 eV (4.8%), where the percentages are of those energies' mean size.", "series": ["Thermal ALD on Ru(10-11) with O2, in which the metal's precursor changes", "Thermal ALD on Ru(10-11) from Ru(dmbd)(CO)3, in which the co-reactant changes", "Thermal ALD from Ru(dmbd)(CO)3 and O2, in which the film or its face changes"], "conditions": "Ru(dmbd)(CO)3 at 10 Pa for 2 s, then O2 at 100 Pa for 10 s, each followed by 5 s in vacuum.", "method": {"slab": "The slab was cut from the crystal at rev-vdW-DF2's lattice (a = 2.711, c = 4.276 Å), and is 6.5 Å thick, with its lowest 50% of atoms held. In rev-vdW-DF2 its surface energy is 10% above that of the lowest face that was tried, (0001).", "dft": "Plane-wave PAW DFT in our DFT code. Each adsorbed fragment and each step was calculated alone on a slab about 11 to 14 Å wide. Learned potentials proposed poses and paths, and rev-vdW-DF2 gave the structures and the adsorbates' harmonic vibrations. r²SCAN+rVV10, optB88-vdW and RPBE are single points on those. optB88-vdW is close kin to rev-vdW-DF2, so their agreement shows little. RPBE has no dispersion, and can leave a molecule unbound on those structures, which acts as a false barrier to its landing, so its kinetics means little for bulky precursors.", "network": "The steps were listed by rule: the loss of each ligand, the scissions of small fragments, chosen transfers of H and of ligands, and the ways to volatile products. A step outside that list may be faster. A metal complex or silane that any of our cycles doses is taken only in the pose in which it lands, even where a step makes it on the face. Some have a form that is lower by 0.2 to about 2 eV, so such a step can be far too slow. A larger ligand breaks down only by the one or two routes that a rough search with the learned potential PET-MAD found easiest, and takes H in one order. That choice matters: for one Ru precursor, adding other cycles' carbon fragments cut the growth 7 to 600 times, and the precursor's own deposition thousands of times.", "rates": "Harmonic transition-state theory, on the adsorbates' own modes less a saddle's lowest, with those under 50 cm⁻¹ raised to that, and ideal gases with their full entropy. There's no tunnelling, and equivalent paths count once. Diffusion and a molecule's landing in its adsorbed state are assumed to have no barrier. An atom joins or leaves a solid, with no barrier, as a bare adatom. On a flat face a lone one usually lies well above the solid, so the last ligand may leave more easily at a real step or island. A metal atom can also do so with one of the face's O, as at a kink, and in a further run with one halogen. Either can give etching, which may or may not be real. Where DFT's layers of a compound film's own elements, or of Al or Zn, gather into islands, atoms also pass straight between those and the solids, which can speed etching as well as growth, though a step's values are a lone adatom's. Other atoms first have to leave theirs.", "simulation": "Our own mean-field rate equations, with 15 sites a nm² and nothing fitted to measurements, ran from the clean face for up to 100 cycles. Residues can go on building up for thousands, so even a growth that isn't marked as still changing may later fall, or stop. By-products never return, one with a metal, Si or B but no C or H leaves no faster than its vapour pressure in that functional allows (where it isn't also a reactant, and the calculated solids and 100 Pa of O2 can make it up; RPBE's is often many powers of ten above the others', and can give false etching), and the face keeps its structure. In a cycle, residues stay on top and block the face, and a solid that their chemical potentials favour is only noted. The precursor was also run by itself, on the steps that all its cycles on this face share, and once more with its metal's carbides, nitrides, oxides and phosphides free to grow and one atomic layer of the film within reach. Any carbon of its own can also become graphite, with no barrier, in a third such run, and in no other. In those three its own O, and its N except on a nitride, are crowded as its other fragments are. No other solid has a surface of its own, so the model can miss the growth of an oxide that ends a real window. The cycles ended sooner only where they repeated exactly, or were very slow to integrate. Any others are marked as still changing if their deposit varied by over 5% plus 0.005 atoms a nm² in the last 30, unless they swing. A swing's mean can depend on the time steps. Bare foreign adatoms that are under 1e-20 a site name no solid, unless the face also holds islands of them, or bare carbon chains.", "crowding": "A fragment's binding weakens as in DFT's layers of it, or of one with the same two or more atoms other than H, and steeply beyond the densest, which a small cell can make too sharp for a large ligand. Any other, and NH3, is raised by the layer's spreading pressure times its van der Waals footprint, and if it's volatile by at most its binding. Any attraction in DFT's layers is left out, unless single atoms gather into islands. A gas with a calculated vapour pressure counts as volatile above 1e-4 Pa, a sharp switch that can itself start or stop the growth. Only this cycle's own layers lend their curves, so another cycle on this face may crowd the same fragment differently. A molecule that may lie on top of the layer takes almost no room, so one that evaporates slowly can pile up past a layer. A metal complex's saddle is raised as its reactants are, and any other by the mean of its two sides. There are no hydrogen bonds between unlike species, so NH3 and H2O are hindered too much. In 5678 of our rev-vdW-DF2 calculations of a fragment or a saddle in a layer of another, made after this rule was chosen, the mean rise was 0.52 eV, and 0.80 eV by this rule, whose mean error was 0.50 eV (77% of the rises' mean size). 40% of those layers were of O, CO, Cl or F, and 75% on pure metals. A full layer can jam, since a step's products need their whole size in it, which can give a false lack of growth. Growth can be very sensitive to those sizes: making one residue 7% smaller cut one cycle's a hundredfold, and giving fragments that differ only in H their own sizes, in place of one, moved some onsets by over 200 K, in several functionals alike. The model also assumes that H crowds only H, that bare metal atoms crowd only each other, that a co-reactant's own O, N, halogen, Si, B, Al or Zn species crowd only each other (but for O beside a halide or oxide precursor), and that all the rest crowd each other. In DFT's layers those groups do crowd each other. The assumption stands in for a real layer's defects and for reactions on top of it, so the groups' amounts can add up to more than a real face holds. One further run has a single group. Where a layer was calculated in two cells, and its lone fragment binds more strongly in the wider one than in the narrower, that gain is left out, as is any smaller repulsion. Here an adsorbed metal atom with two or more O and nothing else is crowded as those O are, since by its footprint it would take the place of a layer of O. DFT's few cells of such oxides among O crowd them less than that, so their escape may be underestimated."}, "checks_against_measurements": ["This model missed our pass mark against published processes (70% of each outcome right, and temperatures within 50 K, better than guessing their median and 75% in order). So did an earlier version, whose cases guided its changes. It ran at its own doses, on flat faces, and is fitted to no case, but wasn't built blind to any. Growth counted, self-limited or not, at any temperature that the paper tried, unless one foreign solid stayed favoured. The figures are rev-vdW-DF2's. Its new cases are too few for a pass. Of 6 processes that grew the metal, it grew it in 3, but all of those are just old cases with one more dose. In 6 that grew an oxide or a nitride, it grew no metal, but nothing else either. For 7 precursors, its temperatures of decomposition were a mean 219 K from the published ones (42% of the absolute temperature; +162 K with its sign), or 120 K (23%; +40 K) if their carbon can become graphite, against 85 K for guessing their median. Many of the published ones are only upper bounds, and one is disputed. On the old cases, which are no test of the changes, it grew the metal in 19 of the 24 that did (RPBE in 4, and rev-vdW-DF2 in 2 if every adsorbate crowds every other), and wrongly in 3 of the 11 that didn't. It was off by 78 K (16%; +58 K) in 18 lowest reported temperatures of growth, against 47 K for guessing, and by 267 K (50%; +255 K) in 8 of decomposition, or 126 K (24%; +37 K) with graphite, against 86 K. Temperatures outside 50 to 650 °C count as those ends, and without graphite 9 of the 15 precursors didn't decompose below 650 °C. Most of the processes that grew the metal burn the ligands of Ru, Rh or Ir, and none confirms the model's growth from a chloride, or of a silicide or an aluminide.", "The model also missed our pass mark on published processes for Co, Cu, Ni, Pt, W and four nitrides, with no silicide or aluminide among them. They were listed beforehand, but the model was then changed after runs on closely related cycles, and a few weren't calculated. In rev-vdW-DF2 it grew the metal in 13 of 15 that did (7 if every adsorbate crowds every other, and 4 in RPBE), though two of those were only a Cu precursor's own decomposition. The count stayed at 13 until more of nitrogen's steps were added, which made it 14, but that came after these results had been seen, so the gain is no test. It grew the metal in just 2 of 12 more that had been set aside as poorer tests. It grew a conducting nitride in 2 of 10 that did, and only from 450 °C. Of 28 that gave an oxide, another nitride or nothing, it wrongly grew the conductor in 11 (4 with that crowding), and nothing in 14. With O₂ or O₃ as the only co-reactant, all 12 processes of Co, Cu, Ni and W really gave oxides, but it gave the metal in 7. It was off by a mean 122 K (23% of the absolute temperature; +89 K with its sign) in 11 lowest reported temperatures of growth, most of all on the nitrides, against 79 K for guessing their median. In 11 temperatures of decomposition, many only bounds and none on Cu or Ni, it was off by 264 K (51%; +264 K), or 135 K (26%; +84 K) with graphite, against 66 K. Those figures count as 650 °C the 2 that didn't grow below that, and the 7 that didn't decompose (1 with graphite).", "Against the tabulated enthalpies of 26 whole reactions of 12 precursors (halides, carbonyls and RuO₄), for each molecule of precursor, the mean absolute error was 1.57 eV (47% of the mean size) in rev-vdW-DF2, 1.59 (47%) in r²SCAN+rVV10, 1.94 (57%) in optB88-vdW and 1.76 (52%) in RPBE. Every one was too far uphill in every method, so the methods' spread doesn't show this error. VASP repeated three of them in all but RPBE, and was a further 0.05 to 0.36 eV uphill (2% to 13% of the error). In rev-vdW-DF2, 93 differences between them of over 0.3 eV (5.1 on average) were 15% off, and 95% had the right sign. So rev-vdW-DF2 missed our pass mark (0.5 eV and 15%). For 3 that burn two precursors' ligands, the mean absolute error was 5.53 eV (8.9% of the mean size) in rev-vdW-DF2, 4.46 (7.1%) in r²SCAN+rVV10, 5.67 (9.1%) in optB88-vdW and 4.88 (7.8%) in RPBE. So rev-vdW-DF2 missed our pass mark (the same).", "Against 15 barriers of small molecules on Ru, Rh, Ir and NiAl, derived from measurements (three are those of functionals that match molecular beams, one of them RPBE), the mean absolute error was 0.41 eV (46% of the mean size) in rev-vdW-DF2, 0.50 (55%) in r²SCAN+rVV10, 0.35 (39%) in optB88-vdW and 0.16 (18%) in RPBE. On average rev-vdW-DF2 put the 7 from the gas 0.56 eV (77%) too low, the 5 splittings on the surface 0.29 eV (31%) too low and the 3 recombinations 0.28 eV (22%) too high. In rev-vdW-DF2, 29 differences between them of over 0.2 eV (0.87 on average) were 58% off, and 86% had the right sign. So rev-vdW-DF2 missed our pass mark (0.2 eV and 25%, with differences under 50% off and 85% right in sign). RPBE met it. Trends between faces are barely tested. No measured case had a halogen, a precursor or a large ligand, or was on Mo or a silicide.", "Against 9 binding energies of H, O and small molecules on Ru, Rh and Ir, derived from measurements, the mean absolute error was 0.33 eV (29% of the mean size) in rev-vdW-DF2, 0.49 (43%) in r²SCAN+rVV10, 0.33 (29%) in optB88-vdW and 0.29 (25%) in RPBE. In rev-vdW-DF2, all of them were too strong. RPBE's error is mostly that of NH₃ and two alkanes, which it binds too weakly or not at all. In rev-vdW-DF2, 7 differences between them of over 0.2 eV (0.61 on average) were 25% off, and 100% had the right sign. So rev-vdW-DF2 missed our pass mark (0.2 eV and 25%, with differences under 50% off and 85% right in sign). Trends between faces are barely tested. No measured case had a halogen, a precursor or a large ligand, or was on Mo or a compound."], "this_network": {"fragments": 78, "steps": {"with a saddle": 140, "with no saddle on their lowest proposed path": 2, "with an estimated top": 3}, "layers": 11}, "how_steps_are_given": "Each functional's list is the reaction energy and the barrier (electronic, in eV), and log10 of the rate constant per second at 200, 300 and 400 °C. All are for the bare face, and count from reactants that lie apart, so crowding changes them. A rate is the constant times each reactant's coverage, and a landing's is for one site at its dose's pressure. The bonds and the prefactor are rev-vdW-DF2's, and the prefactor goes with the electronic barrier at 300 °C. The lists of fastest steps rank only scissions, chosen transfers and desorption, and not additions or most other reverse steps, which may be faster.", "cycle": {"simulation": "rev-vdW-DF2's at 300 °C", "outcome": "self-limited growth", "its last cycle's balance for each Ru atom, to two figures, without traces but with side reactions, which an endless supply of gas can make huge": "Ru(dmbd)(CO)3(g) + 5.8 O2(g) → Ru(s) + 0.17 dmbd(g) + 6 CO2(g) + 2 CO(g) + 3.5 H2(g) + 0.68 H2O(g)", "route": "One closed route along that cycle's net flows, for one unit of Ru. Others run beside it, so its net reaction needn't be the balance.", "net": {"reaction": "Ru(dmbd)(CO)3(g) + 15/2 O2(g) → Ru(s) + 9 CO2(g) + 5 H2(g)", "electronic energy, and free energy at 200, 300 and 400 °C with each gas at 1 bar, in eV": {"rev-vdW-DF2": [-29.73, -33.22, -33.8, -34.39], "r²SCAN+rVV10": [-28.99, -32.47, -33.05, -33.64], "optB88-vdW": [-29.79, -33.28, -33.86, -34.45], "RPBE": [-29.44, -32.92, -33.5, -34.09]}, "agreement": "The functionals agree on the sign at 300 °C, where they differ by up to 0.81 eV, or 2% of its mean size.", "by_other_methods": {"about": "Enthalpy at 298 K, partly from measurement. The gases and the solid's free atoms are in each method, in Gaussians, with rev-vdW-DF2's vibrations. The atoms condense by their elements' measured enthalpies of sublimation (CRC Handbook, 2000), and a compound forms from its elements in rev-vdW-DF2. It has no spin–orbit coupling, whose lowering of a heavy atom would put deposition further downhill. No rate or simulation uses it. Against the tabulated enthalpies of 12 reductions of gaseous halides and oxides by H₂, the mean absolute error was 0.46 eV (20% of the mean size) in ωB97M-V, 0.55 (23%) in ωB97M(2) and 0.35 (15%) in CCSD(T). So ωB97M-V missed our pass mark (0.5 eV and 15%). On the 26 reactions by which the slabs' methods were checked, the mean absolute error was 0.72 eV (21% of the mean size) in ωB97M-V, 0.85 (25%) in ωB97M(2) and 0.32 (9.4%) in CCSD(T). On the 3 that burn ligands, the mean absolute error was 1.68 eV (2.7% of the mean size) in ωB97M-V, 1.68 (2.7%) in ωB97M(2) and 0.32 (2.1%) in CCSD(T) (on the 1 that gave a value). No scored case had Rh or Ir.", "enthalpy_at_25_°C_eV": {"CCSD(T)": -31.5, "ωB97M-V": -31.51, "ωB97M(2)": -30.89}}}, "doses": [{"dose": "Ru(dmbd)(CO)3", "sum": "Ru(dmbd)(CO)3(g) + 7 O* → Ru(s) + 5 CO2(g) + 5 H2(g) + 4 C*", "steps": [{"step": "Ru(dmbd)(CO)3(g) → Ru(dmbd)(CO)3*", "rev-vdW-DF2": [-4.44, 0.0, 3.7, 3.7, 3.6], "r²SCAN+rVV10": [-5.17, 0.0, 3.7, 3.7, 3.6], "optB88-vdW": [-4.16, 0.0, 3.7, 3.7, 3.6], "RPBE": [-1.48, 0.0, 3.7, 3.7, 3.6]}, {"step": "Ru(dmbd)(CO)3* → Ru(CH3C(CH)C(CH2)CH3)(CO)3* + H*", "rev-vdW-DF2": [-0.53, 0.3, 11.3, 11.6, 11.9], "r²SCAN+rVV10": [-0.51, 0.32, 11.1, 11.5, 11.8], "optB88-vdW": [-0.48, 0.36, 10.7, 11.1, 11.5], "RPBE": [-0.52, 0.31, 11.2, 11.6, 11.9], "bonds_at_the_saddle": "C–H 1.55 Å", "log10_prefactor": 14.3}, {"step": "Ru(CH3C(CH)C(CH2)CH3)(CO)3* → Ru(CO)3* + CH3C(CH)C(CH2)CH3*", "rev-vdW-DF2": [-0.28, 0.26, 9.6, 9.9, 10.2], "r²SCAN+rVV10": [-0.39, 0.19, 10.3, 10.5, 10.7], "optB88-vdW": [-0.14, 0.3, 9.0, 9.5, 9.8], "RPBE": [-0.14, 0.3, 9.1, 9.5, 9.9], "bonds_at_the_saddle": "Ru–C 2.91 Å", "log10_prefactor": 12.2}, {"step": "CH3C(CH)C(CH2)CH3* → CH3C(CH)C(CH)CH3* + H*", "rev-vdW-DF2": [-0.57, 0.3, 10.6, 11.0, 11.3], "r²SCAN+rVV10": [-0.65, 0.31, 10.4, 10.9, 11.2], "optB88-vdW": [-0.48, 0.33, 10.3, 10.8, 11.1], "RPBE": [-0.52, 0.28, 10.8, 11.2, 11.5], "bonds_at_the_saddle": "C–H 1.56 Å", "log10_prefactor": 13.7}, {"step": "CH3C(CH)C(CH)CH3* → CH3C(C)C(CH)CH3* + H*", "rev-vdW-DF2": [-0.65, 0.3, 10.9, 11.3, 11.6], "r²SCAN+rVV10": [-0.7, 0.3, 10.9, 11.3, 11.7], "optB88-vdW": [-0.59, 0.32, 10.7, 11.1, 11.5], "RPBE": [-0.66, 0.29, 11.0, 11.4, 11.7], "bonds_at_the_saddle": "C–H 1.59 Å", "log10_prefactor": 14.0}, {"step": "CH3C(C)C(CH)CH3* → CH3C(C)C(C)CH3* + H*", "rev-vdW-DF2": [-0.52, 0.43, 9.8, 10.4, 10.9], "r²SCAN+rVV10": [-0.61, 0.46, 9.5, 10.2, 10.7], "optB88-vdW": [-0.46, 0.44, 9.6, 10.3, 10.8], "RPBE": [-0.47, 0.4, 10.1, 10.7, 11.1], "bonds_at_the_saddle": "C–H 1.64 Å", "log10_prefactor": 14.2}, {"step": "CH3C(C)C(C)CH3* → CH3C(C)C(C)CH2* + H*", "rev-vdW-DF2": [0.09, 0.85, 4.7, 6.0, 7.0], "r²SCAN+rVV10": [0.02, 0.86, 4.7, 6.0, 7.0], "optB88-vdW": [0.19, 0.93, 3.9, 5.4, 6.4], "RPBE": [0.35, 0.97, 3.4, 5.0, 6.1], "bonds_at_the_saddle": "C–H 1.52 Å", "log10_prefactor": 13.5}, {"step": "CH3C(C)C(C)CH2* → CH3C(C)C(C)CH* + H*", "rev-vdW-DF2": [0.01, 0.69, 7.3, 8.4, 9.1], "r²SCAN+rVV10": [-0.06, 0.69, 7.3, 8.4, 9.1], "optB88-vdW": [0.14, 0.8, 6.1, 7.4, 8.3], "RPBE": [0.12, 0.79, 6.3, 7.5, 8.4], "bonds_at_the_saddle": "C–H 1.65 Å", "log10_prefactor": 14.4}, {"step": "CH3C(C)C(C)CH* → CH2C(C)C(C)CH* + H*", "rev-vdW-DF2": [-0.25, 0.52, 8.2, 8.9, 9.4], "r²SCAN+rVV10": [-0.32, 0.52, 8.2, 8.9, 9.5], "optB88-vdW": [-0.15, 0.62, 7.1, 8.0, 8.7], "RPBE": [-0.04, 0.72, 6.1, 7.2, 8.0], "bonds_at_the_saddle": "C–H 1.53 Å", "log10_prefactor": 13.5}, {"step": "CH2C(C)C(C)CH* → CH2CC* + CHCC*", "rev-vdW-DF2": [-0.16, 0.86, 5.0, 6.5, 7.6], "r²SCAN+rVV10": [-0.31, 0.87, 4.9, 6.4, 7.5], "optB88-vdW": [-0.21, 0.84, 5.1, 6.7, 7.7], "RPBE": [-0.28, 0.86, 5.0, 6.5, 7.6], "bonds_at_the_saddle": "C–C 2.05 Å", "log10_prefactor": 14.1}, {"step": "Ru(CO)3* → Ru(CO)2* + CO*", "rev-vdW-DF2": [-0.7, 0.04, 12.7, 12.8, 12.9], "r²SCAN+rVV10": [-0.81, 0.02, 13.0, 13.1, 13.1], "optB88-vdW": [-0.61, 0.0, 13.0, 13.1, 13.1], "RPBE": [-0.59, 0.0, 13.0, 13.1, 13.1], "bonds_at_the_saddle": "Ru–C 2.80 Å", "log10_prefactor": 13.2}, {"step": "Ru(CO)2* → Ru(CO)* + CO*", "rev-vdW-DF2": [-0.04, 0.39, 9.2, 9.9, 10.4], "r²SCAN+rVV10": [0.04, 0.43, 8.7, 9.5, 10.1], "optB88-vdW": [-0.06, 0.31, 9.9, 10.5, 11.0], "RPBE": [-0.16, 0.25, 10.6, 11.1, 11.4], "bonds_at_the_saddle": "Ru–C 3.05 Å", "log10_prefactor": 13.3}, {"step": "CH2CC* → CHCC* + H*", "rev-vdW-DF2": [-0.24, 0.49, 9.4, 10.1, 10.6], "r²SCAN+rVV10": [-0.31, 0.49, 9.4, 10.1, 10.6], "optB88-vdW": [-0.12, 0.59, 8.3, 9.2, 9.8], "RPBE": [-0.1, 0.61, 8.2, 9.1, 9.7], "bonds_at_the_saddle": "C–H 1.56 Å", "log10_prefactor": 14.4}, {"step": "CHCC* → CHC* + C*", "times": "2", "rev-vdW-DF2": [-0.85, 0.91, 3.7, 5.3, 6.5], "r²SCAN+rVV10": [-0.99, 0.87, 4.2, 5.7, 6.8], "optB88-vdW": [-0.73, 1.04, 2.4, 4.3, 5.6], "RPBE": [-0.79, 0.96, 3.2, 4.9, 6.1], "bonds_at_the_saddle": "C–C 1.82 Å", "log10_prefactor": 13.4}, {"step": "Ru(CO)* → Ru* + CO*", "rev-vdW-DF2": [-0.08, 0.18, 10.7, 11.1, 11.4], "r²SCAN+rVV10": [-0.01, 0.2, 10.5, 10.9, 11.2], "optB88-vdW": [-0.09, 0.08, 11.8, 12.0, 12.1], "RPBE": [-0.09, 0.04, 12.2, 12.3, 12.4], "bonds_at_the_saddle": "Ru–C 2.91 Å", "log10_prefactor": 12.7}, {"step": "CHC* → C2* + H*", "times": "2", "rev-vdW-DF2": [0.4, 1.44, -0.4, 2.0, 3.7], "r²SCAN+rVV10": [0.31, 1.44, -0.4, 2.0, 3.7], "optB88-vdW": [0.47, 1.51, -1.2, 1.3, 3.1], "RPBE": [0.49, 1.49, -1.0, 1.5, 3.3], "bonds_at_the_saddle": "C–H 1.46 Å", "log10_prefactor": 14.6}, {"step": "C2* + O* → CCO*", "times": "2", "rev-vdW-DF2": [0.18, 1.66, -4.6, -1.5, 0.6], "r²SCAN+rVV10": [0.36, 1.82, -6.3, -2.9, -0.6], "optB88-vdW": [0.07, 1.6, -3.9, -1.0, 1.1], "RPBE": [-0.18, 1.67, -4.7, -1.6, 0.6], "bonds_at_the_saddle": "C–O 1.85 Å", "log10_prefactor": 13.1}, {"step": "CCO* → CO* + C*", "times": "2", "rev-vdW-DF2": [-0.98, 0.49, 8.1, 8.9, 9.5], "r²SCAN+rVV10": [-1.14, 0.44, 8.6, 9.3, 9.8], "optB88-vdW": [-0.84, 0.61, 6.8, 7.8, 8.6], "RPBE": [-0.78, 0.59, 7.0, 8.0, 8.7], "bonds_at_the_saddle": "C–C 1.67 Å", "log10_prefactor": 13.2}, {"step": "CO* + O* → CO2*", "times": "5", "rev-vdW-DF2": [1.28, 1.52, -3.3, -0.5, 1.5], "r²SCAN+rVV10": [1.24, 1.58, -4.0, -1.0, 1.0], "optB88-vdW": [1.27, 1.46, -2.7, 0.1, 2.0], "RPBE": [1.4, 1.51, -3.2, -0.4, 1.6], "bonds_at_the_saddle": "C–O 1.68 Å", "log10_prefactor": 12.9}, {"step": "CO2* → CO2(g)", "times": "5", "rev-vdW-DF2": [0.86, 0.86, 7.4, 9.0, 10.1], "r²SCAN+rVV10": [1.14, 1.14, 4.4, 6.5, 8.0], "optB88-vdW": [0.79, 0.79, 8.1, 9.6, 10.6], "RPBE": [-0.15, 0.0, 13.0, 13.1, 13.1], "log10_prefactor": 16.5}, {"step": "2 H* → H2*, with no saddle by assumption", "times": "5", "note": "Many starts of H2* fell apart as they relaxed on the learned potential PET-MAD, so the simulation lets it split and rejoin with no saddle, beside any path that has one. DFT didn't test that.", "reaction_energy_eV": {"rev-vdW-DF2": 0.81, "r²SCAN+rVV10": 0.92, "optB88-vdW": 0.74, "RPBE": 0.74}}, {"step": "H2* → H2(g)", "times": "5", "rev-vdW-DF2": [0.53, 0.53, 9.0, 9.9, 10.5], "r²SCAN+rVV10": [0.68, 0.68, 7.4, 8.6, 9.4], "optB88-vdW": [0.47, 0.47, 9.6, 10.4, 10.9], "RPBE": [0.32, 0.32, 11.3, 11.8, 12.1], "log10_prefactor": 14.6}, {"step": "Ru* → Ru(s)", "reaction_energy_eV": {"rev-vdW-DF2": -0.82, "r²SCAN+rVV10": -0.86, "optB88-vdW": -0.75, "RPBE": -0.7}}]}, {"dose": "O2", "sum": "15/2 O2(g) + 4 C* → 4 CO2(g) + 7 O*", "steps": [{"step": "O2(g) → O2*", "times": "15/2", "rev-vdW-DF2": [-2.42, 0.0, 5.2, 5.1, 5.1], "r²SCAN+rVV10": [-2.37, 0.0, 5.2, 5.1, 5.1], "optB88-vdW": [-2.47, 0.0, 5.2, 5.1, 5.1], "RPBE": [-1.76, 0.0, 5.2, 5.1, 5.1]}, {"step": "O2* → 2 O*, with no saddle by assumption", "times": "15/2", "note": "Many starts of O2* fell apart as they relaxed on the learned potential PET-MAD, so the simulation lets it split and rejoin with no saddle, beside any path that has one. DFT didn't test that.", "reaction_energy_eV": {"rev-vdW-DF2": -3.86, "r²SCAN+rVV10": -4.11, "optB88-vdW": -3.81, "RPBE": -3.61}}, {"step": "C* + O* → CO*", "times": "4", "rev-vdW-DF2": [0.78, 2.29, -10.9, -6.7, -3.7], "r²SCAN+rVV10": [0.95, 2.45, -12.6, -8.1, -4.9], "optB88-vdW": [0.69, 2.28, -10.8, -6.6, -3.6], "RPBE": [0.52, 2.25, -10.5, -6.4, -3.4], "bonds_at_the_saddle": "C–O 1.76 Å", "log10_prefactor": 13.4}, {"step": "CO* + O* → CO2*", "times": "4", "values": "as above"}, {"step": "CO2* → CO2(g)", "times": "4", "values": "as above"}]}]}, "competing_reactions": {"fastest_steps_of_each_reactant_and_ligand": {"Ru(dmbd)(CO)3*": [{"step": "Ru(dmbd)(CO)3* → Ru(dmbd)(CO)2* + CO*", "rev-vdW-DF2": [-0.62, 0.03, 12.5, 12.6, 12.6], "r²SCAN+rVV10": [-0.6, 0.03, 12.5, 12.5, 12.6], "optB88-vdW": [-0.59, 0.01, 12.7, 12.7, 12.7], "RPBE": [-0.86, 0.0, 13.0, 13.1, 13.1], "bonds_at_the_saddle": "Ru–C 2.38 Å", "log10_prefactor": 12.8}, {"step": "Ru(dmbd)(CO)3* → Ru(CH3C(CH)C(CH2)CH3)(CO)3* + H*", "values": "as above"}, {"step": "Ru(dmbd)(CO)3* → Ru(CO)3* + dmbd*", "note": "Its top isn't a converged saddle, but is held where a learned potential's was.", "rev-vdW-DF2": [-0.37, 0.6, 8.5, 9.6, 10.4], "r²SCAN+rVV10": [-0.34, 0.65, 8.0, 9.2, 10.0], "optB88-vdW": [-0.35, 0.55, 9.1, 10.1, 10.8], "RPBE": [-0.43, 0.56, 9.0, 10.0, 10.7], "log10_prefactor": 14.9}, {"step": "Ru(dmbd)(CO)3* → Ru(dmbd)(CO)3(g)", "rev-vdW-DF2": [4.44, 4.44, -27.5, -19.1, -13.3], "r²SCAN+rVV10": [5.17, 5.17, -35.3, -25.5, -18.7], "optB88-vdW": [4.16, 4.16, -24.6, -16.7, -11.2], "RPBE": [1.48, 1.48, 4.0, 6.9, 8.9], "log10_prefactor": 19.9}], "O2*": [{"step": "O2* → 2 O*", "note": "Its lowest proposed path had no saddle. Any further barrier is the height of a pose on that path over the lowest one.", "rev-vdW-DF2": [-3.86, 0.0, 13.0, 13.1, 13.1], "r²SCAN+rVV10": [-4.11, 0.0, 13.0, 13.1, 13.1], "optB88-vdW": [-3.81, 0.0, 13.0, 13.1, 13.1], "RPBE": [-3.61, 0.0, 13.0, 13.1, 13.1], "log10_prefactor": 13.1}, {"step": "O2* → O2(g)", "rev-vdW-DF2": [2.42, 2.42, -9.1, -4.7, -1.7], "r²SCAN+rVV10": [2.37, 2.37, -8.6, -4.3, -1.3], "optB88-vdW": [2.47, 2.47, -9.6, -5.1, -2.0], "RPBE": [1.76, 1.76, -2.1, 1.1, 3.3], "log10_prefactor": 16.6}], "dmbd*": [{"step": "dmbd* → CH3C(CH)C(CH2)CH3* + H*", "rev-vdW-DF2": [-0.45, 0.31, 11.8, 12.0, 12.2], "r²SCAN+rVV10": [-0.56, 0.27, 12.2, 12.4, 12.5], "optB88-vdW": [-0.27, 0.48, 9.9, 10.5, 11.0], "RPBE": [-0.24, 0.53, 9.4, 10.1, 10.6], "bonds_at_the_saddle": "C–H 1.57 Å", "log10_prefactor": 14.7}, {"step": "dmbd* + O* → CH3C(CH)C(CH2)CH3* + OH*", "rev-vdW-DF2": [0.15, 1.2, 2.1, 4.2, 5.6], "r²SCAN+rVV10": [0.05, 1.26, 1.6, 3.7, 5.2], "optB88-vdW": [0.28, 1.25, 1.6, 3.7, 5.2], "RPBE": [0.36, 1.28, 1.3, 3.5, 5.0], "bonds_at_the_saddle": "C–H 1.37 Å, H–O 1.36 Å", "log10_prefactor": 14.7}, {"step": "dmbd* → dmbd(g)", "rev-vdW-DF2": [2.74, 2.74, -10.8, -5.7, -2.1], "r²SCAN+rVV10": [3.13, 3.13, -14.9, -9.1, -5.0], "optB88-vdW": [2.61, 2.61, -9.3, -4.4, -1.1], "RPBE": [1.04, 1.04, 7.4, 9.3, 10.6], "log10_prefactor": 18.5}], "CO*": [{"step": "CO* → C* + O*", "rev-vdW-DF2": [-0.78, 1.51, -3.3, -0.5, 1.4], "r²SCAN+rVV10": [-0.95, 1.5, -3.2, -0.5, 1.4], "optB88-vdW": [-0.69, 1.59, -4.1, -1.3, 0.8], "RPBE": [-0.52, 1.73, -5.6, -2.5, -0.3], "bonds_at_the_saddle": "C–O 1.76 Å", "log10_prefactor": 12.7}, {"step": "CO* → CO(g)", "rev-vdW-DF2": [2.19, 2.19, -6.9, -2.9, -0.2], "r²SCAN+rVV10": [2.37, 2.37, -8.8, -4.5, -1.5], "optB88-vdW": [2.07, 2.07, -5.6, -1.8, 0.7], "RPBE": [1.63, 1.63, -0.9, 2.0, 4.0], "log10_prefactor": 16.3}]}, "the_precursor_alone": {"about": "One dose and purge of the precursor on the clean face at 400 °C, in rev-vdW-DF2's simulation.", "gases_given_off_less_taken_up_per_nm2": {"H2(g)": 11, "CO(g)": 8.2, "Ru(dmbd)(CO)3(g)": -2.7, "dmbd(g)": 0.11}, "left_on_each_nm2": {"CHCC*": 5.0, "C2*": 0.31}, "one_of_its_routes": "Ru(dmbd)(CO)3(g) → Ru(s) + 2 CHCC* + 3 CO(g) + 4 H2(g)", "steps": [{"step": "Ru(dmbd)(CO)3(g) → Ru(dmbd)(CO)3*", "values": "as above"}, {"step": "Ru(dmbd)(CO)3* → Ru(CH3C(CH)C(CH2)CH3)(CO)3* + H*", "values": "as above"}, {"step": "Ru(CH3C(CH)C(CH2)CH3)(CO)3* → Ru(CO)3* + CH3C(CH)C(CH2)CH3*", "values": "as above"}, {"step": "CH3C(CH)C(CH2)CH3* → CH3C(CH)C(CH)CH3* + H*", "values": "as above"}, {"step": "CH3C(CH)C(CH)CH3* → CH3C(C)C(CH)CH3* + H*", "values": "as above"}, {"step": "CH3C(C)C(CH)CH3* → CH3C(C)C(C)CH3* + H*", "values": "as above"}, {"step": "CH3C(C)C(C)CH3* → CH3C(C)C(C)CH2* + H*", "values": "as above"}, {"step": "CH3C(C)C(C)CH2* → CH3C(C)C(C)CH* + H*", "values": "as above"}, {"step": "CH3C(C)C(C)CH* → CH2C(C)C(C)CH* + H*", "values": "as above"}, {"step": "CH2C(C)C(C)CH* → CH2CC* + CHCC*", "values": "as above"}, {"step": "Ru(CO)3* → Ru(CO)2* + CO*", "values": "as above"}, {"step": "Ru(CO)2* → Ru(CO)* + CO*", "values": "as above"}, {"step": "CH2CC* → CHCC* + H*", "values": "as above"}, {"step": "Ru(CO)* → Ru* + CO*", "values": "as above"}, {"step": "CO* → CO(g)", "times": "3", "values": "as above"}, {"step": "2 H* → H2*, with no saddle by assumption", "times": "4", "values": "as above"}, {"step": "H2* → H2(g)", "times": "4", "values": "as above"}, {"step": "Ru* → Ru(s)", "values": "as above"}]}, "by_thermodynamics": {"about": "Each reactant's most favourable overall reaction by itself or with the film, whatever its rate, among the calculated solids and this network's gases, by rev-vdW-DF2's free energy at 300 °C.", "Ru(dmbd)(CO)3": {"reaction": "Ru(dmbd)(CO)3(g) → Ru(s) + 5 C(s) + 3/2 CO2(g) + 5/2 CH4(g)", "electronic energy, and free energy at 200, 300 and 400 °C with each gas at 1 bar, in eV": {"rev-vdW-DF2": [-3.3, -4.96, -5.27, -5.58], "r²SCAN+rVV10": [-3.36, -5.02, -5.33, -5.63], "optB88-vdW": [-3.24, -4.9, -5.21, -5.51], "RPBE": [-2.76, -4.42, -4.73, -5.03]}, "agreement": "The functionals agree on the sign at 300 °C, where they differ by up to 0.60 eV, or 12% of its mean size."}, "O2": {"reaction": "Ru(s) + O2(g) → RuO2(s)", "electronic energy, and free energy at 200, 300 and 400 °C with each gas at 1 bar, in eV": {"rev-vdW-DF2": [-3.52, -2.56, -2.37, -2.18], "r²SCAN+rVV10": [-3.73, -2.77, -2.58, -2.4], "optB88-vdW": [-3.79, -2.83, -2.64, -2.45], "RPBE": [-2.5, -1.54, -1.35, -1.16]}, "agreement": "The functionals agree on the sign at 300 °C, where they differ by up to 1.29 eV, or 58% of its mean size."}}, "decomposition_in_the_gas": {"method": "Single points in Gaussian bases in our DFT code, on PBE0-D3(BJ) structures, for the single steps that a search with the learned potential OrbMol-v2 found likeliest. Saddles have transition-state theory's rates, and bonds that break without one a ceiling, from rejoining at every collision. The rates are for 10 Pa of the vapour in 100 Pa of N2, and are forward ones alone, so less is lost where the products rejoin. Surfaces, chains and routes of several steps aren't counted, and can be far faster. Against 5 measured rates of silanes' and aluminium alkyls' eliminations at high pressure, the rates were off by a mean factor of 18.1 in ωB97M-V, 19.8 in PBE0-D3(BJ) and 86.0 in r²SCAN-D4. As free-energy barriers, in ωB97M-V, 8 differences between them of over 0.2 eV (0.68 on average) were 29% off, and 100% had the right sign. So ωB97M-V missed our pass mark (tenfold, with differences under 50% off and 85% right in sign). No transition metal's rate was checked, nor the slowing at low pressure. These rates aren't in the simulation.", "Ru(dmbd)(CO)3": {"fastest_at_400_°C": "Ru(dmbd)(CO)3 → Ru(dmbd)(CO)2 + CO", "log10 of a ceiling on the calculated channels' forward rate per second at 200, 300 and 400 °C": {"ωB97M-V": [0.7, 3.8, 5.8], "PBE0-D3(BJ)": [-1.4, 2.1, 4.5], "r²SCAN-D4": [-1.9, 1.7, 4.2], "ωB97M(2)": [-1.0, 2.4, 4.8], "CCSD(T)": [0.2, 3.4, 5.5]}}, "O2": {"fastest_at_400_°C": "O2 → 2 O", "log10 of a ceiling on the calculated channels' forward rate per second at 200, 300 and 400 °C": {"ωB97M-V": [-48.3, -38.7, -32.0], "PBE0-D3(BJ)": [-49.1, -39.4, -32.5], "r²SCAN-D4": [-51.4, -41.2, -34.1], "ωB97M(2)": [-47.9, -38.4, -31.7], "CCSD(T)": [-45.8, -36.6, -30.2]}}}}, "simulated_growth": {"about": "Simulated every 25 °C. Growth is the metal's atoms a nm² in the last cycle, and counts from 0.15. It's unlimited, as in chemical vapour deposition, if it's over 30 or if a dose of the precursor by itself still deposits over a quarter as much after 200 to 1,900 s of it, on the shared steps, which lack any traps or routes that this cycle's add. That deposit may then still be changing, by tenfold or more. What one reactant deposits otherwise is named at about that share, and etching is a net loss of the metal. Such rates assume an endless supply of gas. Self-limited growth needn't be saturated, since the cycle may clear the residues that stop a reactant by itself. A window is where growth is self-limited, the metal's share of the deposit is within 9 at.% of the film's, the precursor doesn't go on depositing with its residues, and no foreign solid is named. One is named only if it's favoured at the end of every dose (in unlimited growth, of the precursor's), among the elements and the incomplete set of compounds, nearly all binary, that were calculated. The face also has to hold over one atom a nm² of each of its foreign elements, even if only in whole ligands, so a solid may be favoured within a window too. Of several, the one that gains most for each of its atoms is named, though another may be more stable. All four functionals put every checked deposition from a halide, a carbonyl or RuO4 too far uphill, by about half of its enthalpy's mean size, so a lack of growth, or etching, may be false even where they agree.", "doubt": "As the precursor lands, a ligand already lets go of much of its hold on the metal, so its binding includes that, and its first barriers aren't those of the whole molecule. Whether a search finds such a form is partly chance, and can make similar precursors' binding differ by over 2 eV. The precursor's carbon has no sink in the model's main runs, so any that stays shuts the face, and limits the growth by assumption. A lack of deposition by the precursor alone, or a window's upper end, is therefore no sign that it's stable. In the other limit, if its carbon can also become graphite with no barrier, which may be too easy, the precursor alone first goes on depositing at 275 °C in rev-vdW-DF2. Only bare C atoms and chains become graphite, so any other fragments can jam the face, and delay that by over 100 K. RuO3 leaves as fast as its vapour pressure in the model allows at 625 to 650 °C in r²SCAN+rVV10. That rate is an upper bound, and the pressure can be several powers of ten off, so any etching, onset or end of growth there is unsure. Near or below the simulated amounts of O*, DFT's layers rebuild the face or react, so their saturation is unsure, and a real face may go on reacting. Whether rev-vdW-DF2 has a window rests on which adsorbates are assumed to crowd each other.", "rev-vdW-DF2": {"outcomes": {"50 °C": "no growth of Ru, with solid RuO2 favoured", "75 to 125 °C": "self-limited growth", "150 to 225 °C": "no growth of Ru, with solid RuO2 favoured", "250 to 625 °C": "self-limited growth", "650 °C": "etching"}, "°C": [100, 150, 200, 250, 300, 350, 400], "Ru in a cycle": [2.5, 0, 0, 2.7, 3.2, 3.5, 4.1], "Ru from the precursor alone, with no sink for its carbon": [0, 0, 0, 0, 0, 0, 0], "Ru from the precursor alone, if its residues can form solids, and its carbon graphite, with no barrier": [0, 0, 0, 0.0083, 2.7, 3.6, 15], "C left in broken ligands by its first dose": [10, 16, 16, 16, 16, 16, 16], "at_50_°C_where_the_cycles_give_no_growth": {"left_on_each_nm2": {"O*": 15, "RuO(dmbd)*": 1.5, "CHCC*": 0.95, "CH3CO*": 0.14}, "most_limiting_step": "Ru(dmbd)(CO)* → Ru(CO)* + dmbd*, in the dose and purge of O2. Its barrier on the bare face is 1.06 eV. Made ten times faster both ways, it raises the growth a few cycles later from 6.8e-08 to 6.8e-07, the most of 1 tried that pile up no residue. Over the last 20 of 200 more cycles the mean growth is 1e-07 with that haste, and 1.1e-08 without."}}, "r²SCAN+rVV10": {"outcomes": {"50 to 75 °C": "no growth of Ru, with solid RuO2 favoured", "100 to 150 °C": "self-limited growth", "175 to 225 °C": "no growth of Ru, with solid RuO2 favoured", "250 to 650 °C": "self-limited growth"}, "°C": [100, 150, 200, 250, 300, 350, 400], "Ru in a cycle": [2.5, 2.6, 0, 2.7, 2.8, 3.0, 3.7], "Ru from the precursor alone, with no sink for its carbon": [0.0064, 0, 0, 0, 0, 0, 0], "Ru from the precursor alone, if its residues can form solids, and its carbon graphite, with no barrier": [0.0064, 0, 0, 0, 2.7, 3.0, 7.4], "C left in broken ligands by its first dose": [9.1, 13, 16, 16, 16, 16, 16], "at_75_°C_where_the_cycles_give_no_growth": {"left_on_each_nm2": {"O*": 15, "RuO(dmbd)*": 1.8, "H*": 0.21, "Ru(dmbd)(CO)*": 0.07}, "most_limiting_step": "Ru(dmbd)(CO)* → Ru(CO)* + dmbd*, in the dose and purge of O2. Its barrier on the bare face is 1.15 eV. Made ten times faster both ways, it raises the growth a few cycles later from 9.6e-07 to 1e-05, the most of 1 tried that pile up no residue. Over the last 20 of 200 more cycles the mean growth is 8.4e-06 with that haste, and 5.2e-07 without."}}, "optB88-vdW": {"outcomes": {"50 to 75 °C": "no growth of Ru, with solid RuO2 favoured", "100 to 125 °C": "self-limited growth", "150 to 250 °C": "no growth of Ru, with solid RuO2 favoured", "275 to 625 °C": "self-limited growth", "650 °C": "etching"}, "°C": [100, 150, 200, 250, 300, 350, 400], "Ru in a cycle": [3.0, 0, 0, 0, 5.0, 3.3, 4.7], "Ru from the precursor alone, with no sink for its carbon": [0, 0, 0, 0, 0, 0, 0], "Ru from the precursor alone, if its residues can form solids, and its carbon graphite, with no barrier": [0, 0, 0, 0, 2.8, 3.0, 6.7], "C left in broken ligands by its first dose": [9.3, 16, 16, 16, 16, 16, 16], "at_75_°C_where_the_cycles_give_no_growth": {"left_on_each_nm2": {"O*": 15, "CHCC*": 2.1, "RuO(dmbd)*": 1.1}}}, "RPBE": {"outcomes": {"50 to 150 °C": "no growth of Ru, with solid RuO2 favoured", "175 to 400 °C": "self-limited growth", "425 °C": "no growth of Ru", "450 to 650 °C": "etching"}, "°C": [100, 150, 200, 250, 300, 350, 400], "Ru in a cycle": [0, 0, 3.0, 2.8, 2.0, 1.9, 1.1], "Ru from the precursor alone, with no sink for its carbon": [0, 0, 0, 0, 0, 0, 0], "Ru from the precursor alone, if its residues can form solids, and its carbon graphite, with no barrier": [0, 0, 0.49, 5.5, 170, 100, 30], "C left in broken ligands by its first dose": [12, 16, 16, 14, 11, 6.5, 4.5], "at_150_°C_where_the_cycles_give_no_growth": {"left_on_each_nm2": {"O*": 11, "CHCC*": 5.2}, "most_limiting_step": "The face is still slowly filling with O, of which the doses remove less than they bring."}}, "rev-vdW-DF2, if every adsorbate crowds every other": {"50 °C": "no growth of Ru, with solid RuO2 favoured", "75 to 275 °C": "no growth of Ru, with solid C favoured", "300 °C": "no growth of Ru, with solid RuO2 favoured", "325 to 400 °C": "self-limited growth, with solid C favoured", "425 to 475 °C": "no growth of Ru, with solid RuO2 favoured", "500 °C": "etching, with solid RuO2 favoured", "525 to 650 °C": "etching"}}, "one_simulated_cycle": {"about": "Cycle 3 of rev-vdW-DF2's simulation at 300 °C, on each nm². Only the largest amounts are given.", "doses": [{"dose": "Ru(dmbd)(CO)3", "gases_given_off_less_taken_up": {"H2(g)": 11, "CO(g)": 6.6, "CO2(g)": 5.5, "Ru(dmbd)(CO)3(g)": -3.2, "dmbd(g)": 0.54, "H2O(g)": 0.094}, "left_after_its_purge": {"O*": 5.0, "CHCC*": 4.2, "C*": 0.98, "CCO*": 0.11}}, {"dose": "O2", "gases_given_off_less_taken_up": {"O2(g)": -19, "CO2(g)": 14, "H2O(g)": 2.1, "H2(g)": 0.017}, "left_after_its_purge": {"O*": 13}}]}, "simulated_window_up_to_400_°C": {"rev-vdW-DF2": "75 to 125 and 250 to 400 °C", "r²SCAN+rVV10": "100 to 150 and 250 to 400 °C", "optB88-vdW": "100 to 125 and 275 to 400 °C", "RPBE": "175 to 400 °C", "agreement": "All have one, and share 275 to 400 °C.", "rev-vdW-DF2, if every adsorbate crowds every other": "none", "what the precursor's own deposition leaves of each window if its carbon can also become graphite with no barrier": {"rev-vdW-DF2": "75 to 125 and 250 °C", "r²SCAN+rVV10": "100 to 150 and 250 °C", "optB88-vdW": "100 to 125 and 275 °C", "RPBE": "175 to 200 °C"}, "caveat": "Within rev-vdW-DF2's window, a long dose of the precursor by itself favours solid C. It might go on decomposing on that solid, which the model can't show, so a real window may end far lower.", "solids_within_a_cycle": "At 300 °C rev-vdW-DF2 favours solid C after Ru(dmbd)(CO)3, by 0.75 eV an atom; and RuO2 after O2, by 0.68 eV an atom. The model keeps such atoms on top, for another dose to remove, so a real film may be less pure, or that solid."}}